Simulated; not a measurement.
{"step": "Cu(dmap)2* → Cu(CH3N(CH3)CH2CH(CH2)O)(dmap)* + H*", "covered_by": "H*, 30 in the cell, or 16.4 a nm²", "abbreviations": {"dmap": "1-dimethylamino-2-propoxide, C5H12NO"}, "face": "θ-CuAl₂(001)", "about": "Part of a network of reactions for the thermal atomic layer deposition of CuAl2 on itself. The slab was cut from the crystal at rev-vdW-DF2's lattice (a = 6.044, c = 4.870 Å), and is 7.1 Å thick, with its lowest 55% of atoms held and Al outermost. In rev-vdW-DF2 it had the lowest surface energy of 29 endings of 9 low-index faces that aren't polar, each in its smallest cell, at chemical potentials midway between those of the film's equilibria with its two neighbouring solids. In rev-vdW-DF2's tests of this slab with Cl, CO and an adatom, a finer k-mesh than the energies' moved an energy of adsorption by up to 0.07 eV (5.8%), a wider cell (where the site was the same) by 0.02 eV (1.8%), and more held layers by 0.10 eV (8.0%), where the percentages are of those energies' mean size. The film is taken to be this form of the crystal, though it may grow in another, or be amorphous.", "method": "Plane-wave PAW DFT in our DFT code. rev-vdW-DF2 made the structures and vibrations, from starts that learned potentials proposed, and r²SCAN+rVV10, optB88-vdW and RPBE are single points on those structures. optB88-vdW is close kin to rev-vdW-DF2, so their agreement shows little. RPBE has no dispersion, so it binds large fragments too weakly, to the slab and to each other. A star marks what is adsorbed. Energies are electronic, with no zero-point energy unless they say so. PET-MAD ran with D3 dispersion. The slab is Al80Cu30, with its lowest 60 atoms held, in a cell of 1.83 nm² by 27.5 Å, with a dipole correction. Its k-mesh is 2×2 shifted for structures and 3×3 for energies, which are extrapolated from a Gaussian smearing of 0.2 eV. Each energy had a search for lower electronic states. rev-vdW-DF2's also tested for a magnet, and the other methods have spin only where it found one. In a bond or a structure the slab's atoms are marked (s) and the layer's (l), and z is from the slab's highest atom under the layer alone. Atoms count as bonded within 1.22 times the sum of their covalent radii plus 0.1 Å, and hollows of different stacking aren't told apart. Wavenumbers are with the slab held still, so by the reduced mass the stretch of a bond to one of its atoms is too low, by up to about half where that atom is much the lighter. The layer is held still too, so the stretch of a heavy atom's bond to one of its light atoms can be several times too low. The layer's copies are spectators, and whatever the equation names is added to them. Every structure has that same count, which stay whole on the slab but are arranged anew, and its energy is taken against the layer alone, as its own search arranged it, which needn't be the lowest way. What is added can squeeze the spectators into the rest of a small cell, which can cost more than on a wide face at this coverage. Only a metal atom that is added, bare or in a complex, may bond to spectators, and not if one of its ligands is their like. Any other bond to one counts as another species, and so as another step. Whether such a layer would form, or last at a process's temperature, isn't tested here. Each reactant and product is at its lowest found, in a cell of its own with the whole layer. But Cu(dmap)2* was sought by landing the free molecule, so a lower form may lie behind a barrier. A path may pass through such a form, and the values still count from the given one.", "the_layer_alone_in_rev-vdW-DF2": {"copies_by_their_bonds": {"H to 1 Al": 14, "H to 2 Al": 14, "H to 1 Al and 1 Cu": 2}, "copies_under_a_slab_atom": 4, "it_rebuilds_the_face": "It moves atoms of the slab by up to about 1.4 Å."}, "search": "The learned potential PET-MAD began 18 scans and 40 guesses with the bonds half made, tried tops in 112 further arrangements of the spectators, and refined the lowest. A further search put DFT's top on the clean face among the spectators. Another search began from a low pose of Cu(dmap)2* that DFT had relaxed, and DFT also tried pulling that apart. DFT tried only the lowest few paths, and a lower one may exist. Moves between sites, of the spectators too, are taken to be faster than the step.", "known_errors": ["Against 15 barriers of small molecules on Ru, Rh, Ir and NiAl, derived from measurements (three are those of functionals that match molecular beams, one of them RPBE), the mean absolute error was 0.41 eV (46% of the mean size) in rev-vdW-DF2, 0.50 (55%) in r²SCAN+rVV10, 0.35 (39%) in optB88-vdW and 0.16 (18%) in RPBE. On average rev-vdW-DF2 put the 7 from the gas 0.56 eV (77%) too low, the 5 splittings on the surface 0.29 eV (31%) too low and the 3 recombinations 0.28 eV (22%) too high. In rev-vdW-DF2, 29 differences between them of over 0.2 eV (0.87 on average) were 58% off, and 86% had the right sign. So rev-vdW-DF2 missed our pass mark (0.2 eV and 25%, with differences under 50% off and 85% right in sign). RPBE met it. Trends between faces are barely tested. No measured case had a halogen, a precursor or a large ligand, or was on Mo or a silicide.", "In all 26 whole reactions that were checked against tabulated enthalpies (of metal halides, carbonyls and RuO₄), all four methods put the way from the gaseous precursor to the film too far uphill, by a mean 1.6 to 1.9 eV a molecule (47% to 57% of the mean size). Their spread doesn't show this error, and how it's shared among the steps is unknown.", "That check is of clean faces. Among spectators only two values were checked, water's binding among O on Ru and CO's barrier to burning among O on Rh (with 0.44 of a layer, against the measured 0.5), and the mean absolute error was 0.18 eV (20% of the mean size) in rev-vdW-DF2, 0.33 (37%) in r²SCAN+rVV10, 0.18 (21%) in optB88-vdW and 0.27 (30%) in RPBE. These are too few for a pass.", "A lower arrangement may exist. A fragment that is no step's reactant has seldom had such a start.", "Of 161 random states and tops on covered faces, a search twice as long from another seed found one lower by over 0.1 eV for 29 (18%), by 1.12 eV at most, and only a higher one for 25. It found one for 1 of the 2 that had none.", "In 14 random cases with no spin in the narrower cells, VASP's r²SCAN+rVV10 gave the saddles' heights over their two ends within 0.008 eV of this program's on average (1.0% of their mean size), and 0.04 eV at worst."], "outcome": "The top is a saddle that was converged on DFT's forces, with a negative curvature along its mode. DFT relaxations from its two sides gave the structures before and after it. Those could stop at 0.05 eV/Å, so either may be a shelf and no true minimum.", "top_above_the_reactants_eV": {"covered": {"rev-vdW-DF2": 2.47, "r²SCAN+rVV10": 2.6, "optB88-vdW": 2.48, "RPBE": 2.61, "range": "0.14 eV, 6% of their mean size (0.13 eV without RPBE)"}, "clean": {"rev-vdW-DF2": 1.85, "r²SCAN+rVV10": 1.95, "optB88-vdW": 1.85, "RPBE": 1.78}}, "top_above_the_free_molecule_eV": {"covered": {"rev-vdW-DF2": -1.4, "r²SCAN+rVV10": -1.92, "optB88-vdW": -1.5, "RPBE": 1.79, "range": "3.71 eV, 225% of their mean size (0.52 eV without RPBE)", "signs": "differ, but only by RPBE's"}, "clean": {"rev-vdW-DF2": -2.99, "r²SCAN+rVV10": -3.1, "optB88-vdW": -3.16, "RPBE": -0.86}}, "rise_of_the_top_from_the_clean_face_eV": {"rev-vdW-DF2": 1.59, "r²SCAN+rVV10": 1.18, "optB88-vdW": 1.67, "RPBE": 2.65, "range": "1.47 eV, 83% of their mean size (0.49 eV without RPBE)", "signs": "agree"}, "entrance": "PET-MAD pressed the molecule through the layer onto the slab and lifted it off in several ways, and DFT relaxed only the highest point of the lowest one or two, with the height of its centre held and springs that keep its bonds from stretching far, which can raise it. A point whose layer then moved by over 0.8 Å is passed over, so the easiest way in may be lower. It lay 3.7 Å from the slab, and at -0.75 eV against the free molecule in rev-vdW-DF2. So no clear barrier over the gas was seen, but the potential may hide one further in.", "rates": {"about": "By transition-state theory, at kT/h over the highest in free energy of the top and the two sides, with no tunnelling, diffusion or count of equivalent paths. Where two fragments meet, a constant is per site, and is to be multiplied by both coverages. The adsorbate's atoms vibrate harmonically on a rigid slab, with imaginary modes and those under 50 cm⁻¹ raised to that, which understates the entropy of what is loosely bound. They leave out the layer's own vibrations and the entropy of its arrangements. The products apart have no energy here, so no rise to them is counted.", "°C": [200, 300, 400], "forward": {"rev-vdW-DF2_zero_point_change_to_the_top_eV": -0.22, "rev-vdW-DF2_prefactor_over_the_top_at_300_°C_per_s": "6.3e+12", "log10_rate_constant_per_s": {"rev-vdW-DF2": [-11.2, -6.9, -3.9], "r²SCAN+rVV10": [-12.6, -8.1, -4.9], "optB88-vdW": [-11.4, -7.1, -4.1], "RPBE": [-12.7, -8.2, -5.0], "range": [1.5, 1.3, 1.1], "range_without_RPBE": [1.4, 1.2, 1.0]}}, "from_the_gas": {"about": "Of an ideal gas that is trapped at every collision, and then either leaves or takes this step, on 15 sites a nm². It assumes a free way to where the path begins, which may be a ready hole in the layer, so the real chance may be orders of magnitude lower.", "collisions_per_site_and_s_at_10_Pa": [4900.0, 4500.0, 4100.0], "log10_chance_per_collision_if_the_way_in_is_free": {"rev-vdW-DF2": [0.0, 0.0, 0.0], "r²SCAN+rVV10": [0.0, 0.0, 0.0], "optB88-vdW": [0.0, 0.0, 0.0], "RPBE": [-26.2, -22.9, -20.6], "range": [26.2, 22.9, 20.6], "range_without_RPBE": [0.0, 0.0, 0.0]}}}, "in_rev-vdW-DF2": {"apart": {"Cu(dmap)2*": "Cu to 4 Al and 1 Cu; O to 1 Al; N to 1 Al; O to 2 Al; Cu to a spectator's H", "H*": "H to 1 Al and 1 Cu"}, "along_the_path": {"before": {"eV_against_the_top_on_the_structures_mesh": -2.49, "parting_C21–H22_Å": 1.1, "bonded": "Cu to 4 Al and 1 Cu; O to 1 Al; N to 1 Al; O to 2 Al; Cu to a spectator's H"}, "top": {"eV_against_the_top_on_the_structures_mesh": 0.0, "parting_C21–H22_Å": 1.88, "bonded": "Cu to 4 Al and 1 Cu; O to 1 Al; N to 1 Al; C to 1 Al; H to 1 Al and 1 Cu; O to 2 Al; Cu to a spectator's H"}, "after": {"eV_against_the_top_on_the_structures_mesh": -1.13, "parting_C21–H22_Å": 3.15, "bonded": "Cu to 4 Al and 1 Cu; O to 1 Al; N to 1 Al; C to 1 Al (×2); H to 1 Al and 1 Cu; O to 2 Al"}}, "at_the_top": {"bonds_to_the_slab_Å": {"Cu1–Cu(s)": [2.47], "Cu1–Al(s)": [2.54, 2.65, 2.82, 2.9], "O8–Al(s)": [1.78], "N12–Al(s)": [2.13], "C21–Al(s)": [2.4], "H22–Al(s)": [1.76], "H22–Cu(s)": [1.81], "O27–Al(s)": [1.81, 1.86]}, "own_bonds_Å": {"C2–C6": 1.53, "C6–O8": 1.43, "C6–C9": 1.55, "C9–N12": 1.51, "N12–C13": 1.49, "N12–C17": 1.49, "C21–C25": 1.49, "C25–O27": 1.47, "C25–C28": 1.54, "Cu1–N31": 2.14, "C28–N31": 1.49, "N31–C32": 1.48, "N31–C36": 1.49}, "bader_charge_e": "not given, as its basins were doubtful", "work_function_eV": {"the_layer_alone": 5.38, "with_it": 3.48}, "wavenumbers_cm-1": "826i 77 78 89 92 96 111 118 122 136 154 158 188 200 202 210 231 235 244 255 266 271 280 290 295 321 324 335 356 417 420 438 452 459 473 507 572 580 630 677 725 791 806 819 852 861 891 898 939 945 963 983 994 1004 1037 1049 1082 1083 1086 1094 1099 1138 1154 1170 1171 1208 1219 1250 1275 1291 1294 1299 1322 1323 1350 1363 1368 1388 1394 1409 1412 1415 1425 1428 1429 1432 1434 1439 1441 1444 1450 1452 1457 1463 2824 2883 2893 2894 2900 2915 2923 2928 2931 2952 2996 2998 3000 3002 3008 3015 3020 3021 3041 3045 3052 3062 3078", "to_the_nearest_spectators_Å": ["Cu1–H(l) 1.78", "H26–H(l) 1.93", "H15–H(l) 2.13"], "structure_Å": "Cu1 0.00 0.00 0.44; C2 -1.90 -2.64 3.22; H3 -2.92 -2.57 2.82; H4 -1.64 -1.68 3.70; H5 -1.87 -3.43 3.99; C6 -0.93 -2.96 2.08; H7 -1.21 -3.94 1.67; O8 -1.07 -1.97 1.06; C9 0.54 -3.02 2.59; H10 1.08 -2.17 2.16; H11 0.56 -2.91 3.70; N12 1.35 -4.25 2.28; C13 2.69 -4.06 2.90; H14 2.59 -3.99 4.00; H15 3.15 -3.14 2.52; H16 3.34 -4.91 2.64; C17 0.73 -5.44 2.92; H18 0.64 -5.27 4.00; H19 -0.26 -5.63 2.49; H20 1.36 -6.32 2.73; C21 3.83 1.85 1.60; H22 4.69 2.13 -0.05; H23 4.49 2.63 2.00; H24 3.87 0.93 2.21; C25 2.49 2.31 1.13; H26 2.64 3.35 0.76; O27 2.23 1.45 -0.04; C28 1.18 2.42 1.93; H29 1.41 2.91 2.90; H30 0.52 3.11 1.38; N31 0.39 1.19 2.18; C32 1.08 0.36 3.20; H33 1.31 0.97 4.09; H34 2.01 -0.05 2.78; H35 0.42 -0.47 3.50; C36 -0.93 1.60 2.74; H37 -0.80 2.13 3.70; H38 -1.55 0.70 2.90; H39 -1.44 2.26 2.03; Cu(s) -0.43 -0.24 -1.98; Al(s) -2.00 1.37 -1.16; Al(s) 1.03 1.62 -1.38; Al(s) -1.61 -2.05 -0.64; Al(s) 1.48 -1.54 -0.94; Al(s) 1.52 -4.44 0.16; Al(s) 3.85 0.63 -0.46; Cu(s) 5.02 2.47 -1.79; H(l) 1.51 -0.92 0.63; H(l) 1.58 4.17 -0.62; H(l) 3.02 -3.52 0.44"}}, "doubts": ["Some of these results are doubtful; see the notes after them."], "notes_on_the_results": {"doubts": ["Cu(dmap)2*, with the layer, moves an atom of the slab by about 1.55 Å, so it doesn't simply lie on the face as that was cut.", "Cu(dmap)2* is 0.75 eV higher in rev-vdW-DF2 in the lowest pose found with no bond past the usual limit.", "In rev-vdW-DF2 1 of 6 starts of Cu(dmap)2* didn't stay as they were. The lowest of those became Cu(dmap)* + dmap*, 0.32 eV above the given state, which may be short-lived.", "On PET-MAD 26 of 112 starts of Cu(dmap)2* broke up, so it may split where it reaches the slab, as most of those starts put it in a ready hole in the layer. Its state is only the lowest that stayed whole.", "Cu(dmap)2* on the clean face is 0.27 eV higher in rev-vdW-DF2 in the lowest pose found with no bond past the usual limit.", "H*, with the layer, moves an atom of the slab by about 1.59 Å, so it doesn't simply lie on the face as that was cut.", "The top, with the layer, moves an atom of the slab by about 1.58 Å, so it doesn't simply lie on the face as that was cut."]}, "run_times": ["a search for a fragment's layers with the learned potential PET-MAD (153 atoms): 3,264 s on 16 vCPUs (AMD EPYC).", "anneals by molecular dynamics, and relaxations with a learned potential, and not DFT (140 atoms): 100 s on one shared H100.", "relaxations with a learned potential, and not DFT (140 atoms): 2 s on one shared H100.", "rev-vdW-DF2 relaxation of a slab in our DFT code, 5 runs (140 atoms): 81 to 173 s each on 16 vCPUs (AMD EPYC, Intel Xeon).", "rev-vdW-DF2 single point on a slab in our DFT code, with a search for lower electronic states, 4 runs (140 to 179 atoms): 38 to 440 s each on 16 vCPUs (AMD EPYC, Intel Xeon).", "a search for a fragment's poses with the learned potential PET-MAD (149 atoms): 1,717 s on 16 vCPUs (AMD EPYC).", "a search for a step's saddles with the learned potential PET-MAD, 4 runs (149 to 179 atoms): 2,081 to 5,655 s each on 16 vCPUs (AMD EPYC, Intel Xeon).", "a search for a fragment's poses among spectators with the learned potential PET-MAD (179 atoms): 3,561 s on 16 vCPUs (AMD EPYC).", "rev-vdW-DF2 search for a saddle and its ends in our DFT code, with the learned potential PET-MAD choosing the steps, 4 runs (179 atoms): 1,542 to 2,812 s each on 16 vCPUs (AMD EPYC, Intel Xeon).", "r²SCAN+rVV10 single point on a slab in our DFT code, with a search for lower electronic states, 2 runs (140 to 179 atoms): 172 to 202 s each on 16 vCPUs (AMD EPYC).", "optB88-vdW single point on a slab in our DFT code, with a search for lower electronic states, 2 runs (140 to 179 atoms): 75 to 76 s each on 16 vCPUs (AMD EPYC).", "RPBE single point on a slab in our DFT code, with a search for lower electronic states, 2 runs (140 to 179 atoms): 55 to 77 s each on 16 vCPUs (AMD EPYC).", "rev-vdW-DF2 force constants of an adsorbate by finite differences in our DFT code, 7 runs (179 atoms): 887 to 2,587 s each on 16 vCPUs (AMD EPYC, Intel Xeon)."]}